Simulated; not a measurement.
{"formula": "Cu2MgSe2", "space_group": "Pnnm", "property": "elastic stiffness", "method": {"name": "r²SCAN, from the stresses under strains of about 1% with the atoms relaxed, at 0 K", "program": "dft", "known_error": "In our tests of r²SCAN on semiconductors and insulators without moments, the bulk modulus was typically 6% from the measured one (167 crystals), and the shear modulus 4%, mostly too high (57)."}, "notes": ["The constants are the independent ones, in Voigt's notation, with x along a and y in the plane of a and b.", "The first three moduli are a polycrystal's, as Hill's means of Reuss's and Voigt's bounds, and they give the sound speeds and the Debye temperature. The hydrostatic bulk modulus is a single crystal's, in the limit of zero pressure. The minimum conductivity is Cahill's estimate of what vibrations alone would carry in the same solid fully disordered, at high temperature, and isn't the crystal's.", "An elastically stable crystal can still have unstable vibrations.", "The remaining notes are on the crystal's structure and ground state.", "r²SCAN puts Cu's and Ag's filled d levels too high, so such a compound's gap is typically 0.6 to 1.1 eV too narrow, and can close."], "values": {"bulk_modulus_GPa": 77.3, "shear_modulus_GPa": 31.1, "young_modulus_GPa": 82.2, "poisson_ratio": 0.32, "elastically_stable": true, "elastic_constants_GPa": {"C11": 122, "C12": 48.1, "C13": 41.2, "C22": 150, "C23": 69.8, "C33": 115, "C44": 26.8, "C55": 22.1, "C66": 35.2}, "density_g_per_cm3": 5.68, "hydrostatic_bulk_modulus_GPa": 76.0, "bulk_modulus_bounds_GPa": [76.0, 78.5], "shear_modulus_bounds_GPa": [30.1, 32.1], "universal_anisotropy_index": 0.36, "bulk_over_shear_modulus": 2.49, "young_moduli_along_x_y_z_GPa": [103, 103, 79.5], "linear_compressibilities_along_x_y_z_per_TPa": [5.44, 2.48, 5.23], "longitudinal_sound_speed_km_per_s": 4.57, "transverse_sound_speed_km_per_s": 2.34, "mean_sound_speed_km_per_s": 2.62, "debye_temperature_K": 297, "minimum_lattice_thermal_conductivity_W_per_m_K": 0.75}, "structure": {"cell": {"a": 6.532, "b": 7.006, "c": 3.952}, "sites": [["Cu", "4g", 0.1183, 0.363, 0], ["Mg", "2a", 0, 0, 0], ["Se", "4g", 0.2654, 0.6831, 0]], "relaxed_in": "r²SCAN", "starting_structure": "a calculated one from the Alexandria database"}, "ground_state": {"method": "r²SCAN", "program": "dft", "energy_above_hull_meV_per_atom": 79, "magnetic_order": "none"}, "run_times": {"this_property": ["r²SCAN relaxation in a fixed cell for the elastic constants, 7 runs (10 atoms, 300 k-points): from 13 s (4 steps) to 51 s (5 steps) on 16 vCPUs, summing to 3.2 min."]}}